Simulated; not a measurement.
{"formula": "BaSbO(BO3)", "space_group": "Pnma", "property": "point defect", "of": {"defect": "La on Ba's site"}, "method": {"name": "HSE06 supercell at one k-point, with the atoms held where r²SCAN left them after a search in PBEsol, and corrected for its size", "program": "VASP 6.6.1, with our DFT code for the band gap and the permittivities, and pydefect 0.10.1 for the correction"}, "notes": ["This La has its usual valence at a charge of +1, so at −1 the last electrons may be trapped on the host's atoms beside it. Only the nearest neighbours are listed, so longer bonds may be left out.", "The remaining notes are on the crystal's structure and ground state.", "The gap in r²SCAN is typically 20 to 30% too narrow, by our tests."], "caution": "Some of these results are doubtful; see the notes after them.", "values": {"host_band_gap_eV": 4.83, "stable_charges": [1, -1], "transition_levels": [{"charges": "+1/-1", "above_valence_band_eV": 3.71, "below_conduction_band_eV": 1.13}]}, "structure": {"cell": {"a": 8.662, "b": 5.076, "c": 9.824}, "sites": [["Ba", "4c", 0.0063, 0.25, 0.1883], ["Sb", "4c", 0.1964, 0.25, 0.5523], ["B", "4c", 0.298, 0.25, 0.9511], ["O", "4c", 0.3036, 0.25, 0.0908], ["O", "4c", 0.4132, 0.25, 0.5802], ["O", "8d", 0.2061, 0.5101, 0.3856]], "relaxed_in": "r²SCAN", "starting_structure": "a guess, made by putting other elements into another crystal's structure, and relaxing or resizing it with learned potentials"}, "ground_state": {"method": "r²SCAN", "program": "our DFT code", "energy_above_hull_meV_per_atom": 0, "magnetic_order": "none"}, "notes_on_the_results": {"notes": ["Charges from +1 to −1 were calculated, in a supercell of 56 atoms whose images lie 10.0 Å apart. There, at one mean-value k-point, away from Γ, VASP relaxed twelve defect structures with PBEsol, and then, with r²SCAN, the best at each charge that the defect held. A relaxation stops, often at its first step in the second functional, once it is predicted to gain under 4 meV more in the first or 8 meV in the second, and that gain is counted. One that runs out of steps may have up to 50 meV left. The size correction (after Kumagai and Oba) uses a static permittivity of 7 to over 200 by axis.", "VASP then ran HSE06 on three of the defect's structures and on the perfect cell, with the atoms held. Those are the states that were stable in r²SCAN or might become so, with any other spin that lay lowest in PBEsol but that neither of the two could hold, and the hybrid hasn't tested any other charge. The valence-band top is the perfect cell's highest level, moved by r²SCAN's step from its k-point to the true top, and the gap of 4.8 eV is HSE06's by our DFT code. These values leave out spin–orbit coupling, which narrows the ground state's gap by 0.02 eV.", "As the Fermi level rises through the gap, the defect's charge goes from +1 to −1. (+1/−1) lies 3.71 eV above the valence-band top and 1.13 eV below the conduction-band bottom. It takes more than one electron at once (negative U), and there the charge 0 lies 0.25 eV higher.", "Counting from the valence-band top, the study from r²SCAN's energies, in the same gap, has (+1/−1) at 3.63 eV.", "At a charge of +1, it has 9 O at 2.50 to 2.93 Å, where Ba had 9 O at 2.75 to 3.00 Å. At a charge of −1, it has 9 O at 2.31 to 3.11 Å, where Ba had 9 O at 2.75 to 3.00 Å, and lies 0.3 Å off the site, and 2 O atoms have moved 0.9 Å off their sites.", "At a charge of −1 at least one starting structure didn't settle, or rearranged the whole cell, and is left out. Where La has a partly filled d or f shell, its levels are less sure, since its structures and spins come from semilocal functionals, and a hybrid too can misplace such a shell.", "HSE06 often makes so wide a gap too narrow, by a few tenths of an eV or, in the widest, by over 2 eV, so levels may lie further from one edge or both than is given, and one just inside the true gap may be missed."], "on_the_method": {"known_error": "Twenty donors' levels were 0.13 eV from measured ones on average, but the eight deeper than 0.1 eV were 0.3 off and the worst 1.2."}}, "run_times": {"this_property": ["Our DFT code, r²SCAN single point (28 atoms, 24 k-points): 21 s on 4 vCPUs (Intel Xeon).", "Our DFT code, HSE06 single point with band energies (28 atoms, 18 k-points, bands at 3 k-points): 99 s on 16 vCPUs (Intel Xeon).", "Our DFT code, r²SCAN single point with band energies (28 atoms, 54 k-points, bands at 4 k-points): 33 s on 4 vCPUs (Intel Xeon).", "Our DFT code, r²SCAN DFPT Γ-point phonons, permittivity and Born charges with their ground state (28 atoms, 24 k-points, further k-points of its own for the field's response): 96 s on 16 vCPUs (Intel Xeon).", "pydefect, finite-size charge corrections, 13 runs: 2 to 5 s each on 4 vCPUs, summing to 44 s.", "Its runs, timed or not, include those on the perfect crystal, and the semilocal search for the defect's structures."]}}